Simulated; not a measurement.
{"material": "Two layers of WSi₂N₄, parallel, in a vertical field", "series": ["Two layers of WSi₂N₄, parallel: the vertical field changes"], "method": "Plane-wave PAW DFT in VASP, for free-standing layers, in r²SCAN+rVV10, rev-vdW-DF2 and LDA at 550 eV and 15×15 k-points. Each method's structures were relaxed with no field or carriers, and their atoms are held, so only the electrons respond. A uniform field is applied across the layers, with a dipole correction. The stated field is the one in the vacuum, which is D/ε₀, and is positive upward. HSE06 gives single points on the r²SCAN+rVV10 structures, at 450 eV and 6×6 k-points. Levels are generalised Kohn–Sham ones, on the mesh and the lines of symmetry, or for HSE06 on its mesh and at the main method's edges and valleys. There is no spin or spin–orbit coupling. Each layer's type of structure is assumed, and it may never have been made in that form. The FFT grids are set by hand, so that compared runs share them, and VASP warns wherever one is under its accurate size.", "definitions": "A stacking's letters are its planes' sites from the bottom, with capitals for the anions and a space between layers. Two layers are parallel if the sites run the same way from the first plane of each to its second. In the eclipsed stacking the facing anions lie over each other, and the hollow ones are a third and two thirds of the cell's long diagonal from it. The bridge lies midway between the hollows. The second hollow is the first's mirror image, and so has these gaps and energies, and the opposite steps, at the opposite fields. The potential's step is the electrostatic potential in the vacuum above less that below, and so is positive where the dipole points up. Here the applied field's own drop is taken out, so the step has the layers' own dipole and the induced one. The screened thickness is the step's slope against the field, which for a uniform slab is its thickness times 1 − 1/ε. A gap is null where it wasn't calculated, or where the vacuum's own levels come near the conduction edge. Each list runs over the stated points.", "known_errors": ["The response to a field wasn't checked against measurements. With no field, r²SCAN+rVV10's steps are 10% off measured ones in bilayers and 20% in thicker stacks, for BN and dichalcogenides. It puts MoS₂'s above those of WS₂, MoSe₂ and WSe₂, where the one study of all four puts it lowest.", "With the atoms held, the lattice's own response is missing.", "Band edges and gaps weren't checked against measurements. These methods' gaps, HSE06's included, are usually under a free layer's quasiparticle gap."], "fields_V_per_nm": [-2, -1, -0.4, 0, 0.4, 1, 2], "first hollow (AbBcBbA BcCaCcB)": {"potential's_step_mV": {"r²SCAN+rVV10": [-2928.8, -1397.5, -478.8, 133.7, 746.3, 1665.1, 3196.8], "LDA": [-2950.4, -1405.9, -479.1, 138.9, 756.8, 1683.8, 3228.8], "HSE06": [-2899.5, null, null, 129.3, null, null, 3158.7]}, "screened_thickness_A": {"r²SCAN+rVV10": 15.31, "LDA": 15.45, "HSE06": 15.15}, "gap_eV": {"r²SCAN+rVV10": [1.658, 1.89, 2.027, 2.115, 2.194, 2.145, 1.922], "LDA": [1.48, 1.702, 1.833, 1.918, 1.994, 1.965, 1.754], "HSE06": [2.122, null, null, 2.597, null, null, 2.378]}}, "energies_meV_per_cell": {"the bridge over the first hollow (AbBcBbA BcCaCcB)": {"r²SCAN+rVV10": [11.63, 12.17, 12.49, 12.71, 12.92, 13.24, 13.77], "LDA": [8.86, 9.42, 9.75, 9.97, 10.19, 10.52, 11.07]}}, "r²SCAN+rVV10_structure_of_the_first_hollow": {"cell_A": [[2.5073, -1.4476, 0.0], [2.5073, 1.4476, 0.0], [0.0, 0.0, 32.0]], "fractional_positions": {"N": "0.0000 0.0000 0.2357; 0.3333 0.3333 0.3053; 0.3333 0.3333 0.3838; 0.0000 0.0000 0.4532; 0.3333 0.3333 0.5468; 0.6667 0.6667 0.6162; 0.6667 0.6667 0.6947; 0.3333 0.3333 0.7643", "Si": "0.3333 0.3333 0.2511; 0.3333 0.3333 0.4379; 0.6667 0.6667 0.5621; 0.6667 0.6667 0.7489", "W": "0.6667 0.6667 0.3445; 0.0000 0.0000 0.6555"}}, "run_times": ["r²SCAN+rVV10 relaxation in VASP, 3 runs (7 to 14 atoms): 164 to 1,004 s each on 16 vCPUs (AMD EPYC).", "r²SCAN+rVV10 relaxation in VASP (14 atoms): 1,092 s on 32 vCPUs (Intel Xeon).", "r²SCAN+rVV10 single point and bands in a field in VASP, 12 runs (14 atoms): 209 to 718 s each on 32 vCPUs (AMD EPYC, Intel Xeon).", "r²SCAN+rVV10 single point and bands in VASP, 2 runs (14 atoms): 348 to 367 s each on 32 vCPUs (AMD EPYC, Intel Xeon).", "rev-vdW-DF2 relaxation in VASP (7 atoms): 322 s on 8 vCPUs (AMD EPYC).", "rev-vdW-DF2 relaxation in VASP, 2 runs (14 atoms): 394 to 533 s each on 16 vCPUs (AMD EPYC).", "rev-vdW-DF2 single point and bands in a field in VASP, 12 runs (14 atoms): 111 to 414 s each on 32 vCPUs (AMD EPYC, Intel Xeon).", "rev-vdW-DF2 single point and bands in VASP, 2 runs (14 atoms): 163 to 210 s each on 32 vCPUs (AMD EPYC, Intel Xeon).", "LDA relaxation in VASP (7 atoms): 152 s on 8 vCPUs (AMD EPYC).", "LDA relaxation in VASP, 2 runs (14 atoms): 403 to 629 s each on 16 vCPUs (AMD EPYC).", "LDA single point and bands in a field in VASP, 12 runs (14 atoms): 94 to 254 s each on 32 vCPUs (AMD EPYC, Intel Xeon).", "LDA single point and bands in VASP, 2 runs (14 atoms): 142 to 1,215 s each on 32 vCPUs (AMD EPYC).", "HSE06-D3(BJ) single point in VASP, 3 runs (14 atoms): 356 to 437 s each on 32 vCPUs (AMD EPYC, Intel Xeon)."]}